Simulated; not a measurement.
{"material": "amorphous SiO₂/largely crystalline HfO₂ with an oxide layer of 75% La and 25% Lu", "family": "dipole layers between amorphous silica and largely crystalline hafnia", "design": {"dopant": "Lu", "codopant": "La", "share": 75}, "added_cations_1e14_per_cm2": {"La": 5.44, "Lu": 1.81}, "method": "Learned potentials made this structure. NEP89 quenched the two films, and PET-MAD relaxed them, and then, with every mass set to 25 u, melted the middle of the stack at 5000 K, held it at 3200 K for 4.5 ps, cooled it to 1400 K in 9 ps and then to 100 K, and relaxed it. r²SCAN at 500 eV (PAW, Γ point, dipole correction) then relaxed it for up to 12 steps, towards 0.12 eV/Å. Atoms tagged 0 stayed where the potentials put them, and those tagged 2 moved as one body. The undoped stacks' and crystalline oxides' values were calculated beforehand in the DFT code, with the same PAW files. A threshold shift is the vacuum step of a blank, which is the same stack with a layer of HfO₂, less this stack's.", "check_against_measurements": "This method missed its check: for six elements, differences between mean shifts were 0.32 V off, where 0.25 was allowed and predicting no change gives 0.44. That supports a large change's direction, and not its size. The other quantities are unchecked. No measured shift was compared for Lu.", "limits": "There is no silicon channel, gate metal or fixed charge, and the layer was put at the interface by hand. The potentials have no explicit long-range electrostatics. PET-MAD's energies favour large dipoles more than r²SCAN's do, so it probably exaggerates differences between layers. The slab's free faces can set its gap. The melt's height is fixed by an assumed volume for each oxide, which the added thickness mostly repeats.", "note": "This is one small glass. Its step scatters from glass to glass by 0.6 to 1.2 V, depending on the layer, so only the mean of many is a prediction. A state's shares are as the DFT code divides it among the atoms, and another division would give other shares.", "zero_of_the_shifts": "The blank only adds HfO₂ to HfO₂, which should shift nothing, yet its vacuum step lies 0.26 ± 0.05 V from that of the stack with no layer, for an unknown cause. So the zero of these shifts is unsure by about that much, and those from the blank were mostly more negative than the measured ones.", "threshold_shift_of_all_cells_V": {"mean": -0.518, "standard_error": 0.065, "cells": 128, "mean_from_the_stack_with_no_layer": -0.254}, "r2SCAN": {"vacuum_step_hafnia_less_silica_eV": -1.475, "slab_gap_eV": 4.309, "highest_filled_state_shares": {"O": 0.92, "Si": 0.01, "Hf": 0.03, "La": 0.04, "Lu": 0.01}, "lowest_empty_state_shares": {"O": 0.4, "Si": 0.0, "Hf": 0.59, "La": 0.0, "Lu": 0.0}, "threshold_shift_V": -0.169, "largest_force_left_eV_per_angstrom": 0.096, "dopants": {"La": {"effective_coordination_number": 5.15, "oxygen_bond_angstrom": 2.4, "share_of_its_oxygens_on_Si": 0.26, "share_of_its_oxygens_on_Hf": 0.61}, "Lu": {"effective_coordination_number": 4.82, "oxygen_bond_angstrom": 2.164, "share_of_its_oxygens_on_Si": 0.56, "share_of_its_oxygens_on_Hf": 0.56}}, "Si_O_Si_bridges": 42, "oxygens_on_one_Si": 12, "O_O_bonds": 0}, "structure_from_the_learned_potentials": {"cell_angstrom": [10.5, 10.5, 29.0], "elements": "O Si Si O O Si Si O O Si O O Si O O O O O Si O O O O O O O O O Si O O Si O O O Si Si O O O Si O O O Si O O Si O O Si Si Si O Si O O O O Si O O Si Si Si O Si Si O O O O O O Hf O Hf Hf O O O O Hf Hf O Hf O O O O O O Hf Hf O O Hf Hf O O Hf O O Hf Hf O O O O Hf Hf O O Hf O O Hf O O O O O Hf O O Hf O Hf O Hf O O O O Hf O O O Hf O O O O Hf La O La Lu O O La O O O O O O Lu O O O La La La", "tags": "01110100000101101000111101010101000000001111011110100011100101011101100111221122212122111222121122112212222111121121112212121211122222121122112111111111111111111111", "positions_angstrom": [[0.079, 10.281, 7.469], [7.283, 8.195, 11.896], [8.063, 5.528, 10.337], [1.132, 3.606, 9.645], [1.404, 2.57, 7.265], [6.422, 3.224, 8.937], [5.028, 10.358, 6.834], [2.867, 2.865, 5.155], [10.083, 4.404, 7.489], [9.795, 4.608, 5.878], [2.537, 8.238, 8.238], [7.304, 0.991, 12.401], [1.362, 2.436, 5.644], [7.487, 6.616, 11.412], [5.236, 0.282, 10.902], [9.0, 10.304, 5.31], [8.886, 6.361, 9.223], [5.268, 10.115, 8.413], [1.043, 3.939, 8.065], [8.203, 4.44, 5.526], [8.785, 8.99, 8.612], [4.832, 3.113, 9.467], [0.785, 4.026, 12.338], [10.486, 8.134, 10.29], [4.459, 1.349, 6.53], [9.927, 10.425, 15.443], [0.972, 0.906, 5.254], [5.378, 2.669, 11.904], [0.024, 10.211, 5.832], [5.031, 5.895, 15.48], [4.045, 9.175, 6.3], [6.316, 1.486, 11.246], [6.815, 3.069, 7.309], [0.403, 8.743, 5.31], [2.076, 5.134, 7.67], [9.358, 0.05, 8.522], [3.682, 5.298, 7.892], [0.218, 3.483, 5.117], [10.279, 6.094, 5.428], [7.656, 1.917, 5.191], [4.045, 2.911, 10.916], [4.698, 8.243, 9.979], [1.179, 5.924, 10.658], [3.021, 1.697, 11.131], [0.621, 7.326, 6.051], [3.66, 5.991, 9.403], [0.249, 3.461, 15.543], [5.596, 9.55, 9.881], [6.998, 9.073, 10.521], [2.228, 7.192, 5.84], [1.014, 7.395, 11.303], [4.264, 2.882, 6.001], [7.805, 0.562, 6.055], [8.265, 0.832, 7.6], [9.645, 3.993, 12.594], [7.044, 2.011, 9.878], [6.96, 4.656, 9.493], [6.435, 10.212, 6.051], [4.238, 3.925, 7.259], [5.81, 4.717, 16.258], [4.31, 6.599, 7.139], [2.475, 8.076, 10.941], [3.308, 7.849, 6.849], [1.584, 4.407, 10.986], [3.284, 7.59, 9.597], [9.697, 0.668, 9.928], [7.058, 3.302, 5.738], [9.724, 7.712, 8.895], [4.343, 1.22, 14.19], [5.545, 3.432, 5.122], [0.199, 7.421, 7.635], [9.446, 2.414, 12.965], [9.458, 7.264, 20.143], [9.512, 3.791, 20.309], [4.164, 3.694, 22.357], [0.282, 3.696, 23.832], [5.784, 8.803, 19.654], [3.056, 7.638, 18.775], [5.579, 5.448, 21.874], [3.05, 5.443, 22.069], [2.724, 0.192, 23.88], [9.896, 8.751, 17.908], [6.827, 1.942, 23.458], [3.208, 4.159, 18.167], [8.301, 5.444, 22.07], [6.828, 8.942, 23.458], [6.958, 1.161, 18.923], [1.9, 9.312, 18.627], [8.937, 4.432, 11.173], [7.973, 7.192, 23.881], [5.533, 3.696, 23.83], [5.576, 1.946, 21.872], [0.021, 1.656, 14.654], [1.579, 8.941, 23.459], [5.498, 3.202, 15.65], [9.182, 4.995, 13.754], [1.578, 5.442, 23.46], [4.165, 7.194, 22.359], [9.519, 5.501, 17.982], [8.408, 2.184, 15.456], [1.578, 1.943, 23.458], [0.282, 0.196, 23.831], [4.033, 2.115, 17.974], [9.415, 3.693, 22.358], [9.414, 7.195, 22.358], [0.282, 7.198, 23.834], [0.328, 1.947, 21.874], [2.869, 6.134, 17.541], [9.282, 2.351, 17.946], [9.124, 3.784, 16.56], [5.949, 5.111, 19.83], [3.051, 8.942, 22.07], [0.576, 7.174, 15.649], [3.668, 2.014, 15.92], [7.974, 0.192, 23.88], [1.533, 4.185, 19.1], [8.412, 7.316, 18.062], [4.274, 3.789, 20.109], [2.723, 7.19, 23.882], [3.05, 1.945, 22.068], [7.466, 9.08, 18.751], [8.3, 8.944, 22.07], [5.286, 1.901, 19.626], [2.724, 3.692, 23.883], [9.562, 0.224, 20.174], [9.414, 0.194, 22.356], [4.683, 0.084, 20.194], [0.147, 5.411, 19.712], [8.691, 8.821, 12.461], [4.163, 0.194, 22.357], [5.532, 0.198, 23.83], [0.329, 5.448, 21.875], [8.3, 1.944, 22.068], [5.532, 7.197, 23.833], [0.223, 8.908, 19.724], [0.328, 8.947, 21.874], [2.896, 3.79, 16.212], [6.405, 0.07, 15.626], [6.829, 5.442, 23.459], [5.579, 8.946, 21.875], [4.409, 7.162, 20.214], [1.421, 7.094, 19.839], [7.974, 3.692, 23.882], [8.622, 2.059, 19.75], [1.296, 9.288, 16.245], [4.694, 8.636, 18.014], [5.521, 8.322, 15.38], [9.392, 0.326, 11.911], [0.736, 0.503, 13.023], [7.415, 4.88, 16.334], [8.18, 0.079, 17.013], [6.842, 6.75, 19.264], [6.236, 8.223, 13.115], [5.276, 4.747, 17.871], [0.77, 7.429, 12.865], [3.176, 4.234, 11.314], [7.824, 7.845, 16.238], [6.537, 1.723, 14.38], [1.927, 1.109, 15.495], [6.919, 3.426, 19.928], [3.168, 8.289, 15.125], [2.442, 6.067, 15.081], [2.946, 0.117, 12.683], [9.27, 7.221, 14.25]]}, "structure_after_r2SCAN": {"cell_angstrom": [10.5, 10.5, 29.0], "elements": "O Si Si O O Si Si O O Si O O Si O O O O O Si O O O O O O O O O Si O O Si O O O Si Si O O O Si O O O Si O O Si O O Si Si Si O Si O O O O Si O O Si Si Si O Si Si O O O O O O Hf O Hf Hf O O O O Hf Hf O Hf O O O O O O Hf Hf O O Hf Hf O O Hf O O Hf Hf O O O O Hf Hf O O Hf O O Hf O O O O O Hf O O Hf O Hf O Hf O O O O Hf O O O Hf O O O O Hf La O La Lu O O La O O O O O O Lu O O O La La La", "tags": "01110100000101101000111101010101000000001111011110100011100101011101100111221122212122111222121122112212222111121121112212121211122222121122112111111111111111111111", "positions_angstrom": [[0.079, 10.281, 7.469], [7.157, 8.124, 11.825], [8.039, 5.5, 10.313], [1.127, 3.55, 9.632], [1.404, 2.57, 7.265], [6.398, 3.23, 8.913], [5.028, 10.358, 6.834], [2.867, 2.865, 5.155], [10.083, 4.404, 7.489], [9.795, 4.608, 5.878], [2.537, 8.238, 8.238], [7.316, 0.941, 12.272], [1.362, 2.436, 5.644], [7.413, 6.538, 11.404], [5.229, 0.266, 10.862], [9.0, 10.304, 5.31], [8.846, 6.37, 9.212], [5.268, 10.115, 8.413], [1.043, 3.939, 8.065], [8.203, 4.44, 5.526], [8.77, 8.996, 8.582], [4.815, 3.145, 9.454], [0.77, 4.111, 12.335], [10.437, 8.131, 10.279], [4.459, 1.349, 6.53], [9.803, 10.185, 15.189], [0.972, 0.906, 5.254], [5.38, 2.648, 11.864], [0.024, 10.211, 5.832], [4.84, 5.716, 15.176], [4.045, 9.175, 6.3], [6.305, 1.476, 11.166], [6.815, 3.069, 7.309], [0.403, 8.743, 5.31], [2.076, 5.134, 7.67], [9.358, 0.05, 8.522], [3.682, 5.298, 7.892], [0.218, 3.483, 5.117], [10.279, 6.094, 5.428], [7.656, 1.917, 5.191], [4.03, 2.909, 10.895], [4.629, 8.274, 10.018], [1.164, 5.881, 10.499], [3.018, 1.69, 11.024], [0.621, 7.326, 6.051], [3.682, 5.981, 9.403], [0.186, 3.221, 15.358], [5.581, 9.53, 9.86], [6.989, 9.004, 10.434], [2.228, 7.192, 5.84], [0.95, 7.301, 11.235], [4.264, 2.882, 6.001], [7.805, 0.562, 6.055], [8.265, 0.832, 7.6], [9.63, 3.872, 12.532], [7.022, 1.998, 9.807], [6.942, 4.654, 9.459], [6.435, 10.212, 6.051], [4.238, 3.925, 7.259], [5.626, 4.551, 15.964], [4.31, 6.599, 7.139], [2.408, 8.014, 10.931], [3.308, 7.849, 6.849], [1.566, 4.386, 10.95], [3.259, 7.565, 9.594], [9.722, 0.679, 9.904], [7.058, 3.302, 5.738], [9.69, 7.709, 8.87], [4.224, 0.983, 13.935], [5.545, 3.432, 5.122], [0.199, 7.421, 7.635], [9.57, 2.264, 12.725], [9.242, 7.007, 19.822], [9.304, 3.559, 19.986], [3.94, 3.433, 22.027], [0.059, 3.436, 23.502], [5.57, 8.548, 19.338], [2.84, 7.375, 18.487], [5.356, 5.188, 21.544], [2.826, 5.183, 21.739], [2.5, -0.068, 23.55], [9.695, 8.498, 17.609], [6.604, 1.682, 23.128], [3.007, 3.924, 17.846], [8.078, 5.183, 21.739], [6.605, 8.681, 23.128], [6.762, 0.907, 18.639], [1.706, 9.072, 18.361], [8.941, 4.426, 11.143], [7.75, 6.931, 23.551], [5.309, 3.436, 23.499], [5.353, 1.686, 21.542], [-0.037, 1.434, 14.481], [1.355, 8.68, 23.129], [5.349, 3.037, 15.357], [9.056, 4.701, 13.789], [1.355, 5.182, 23.13], [3.942, 6.933, 22.028], [9.35, 5.277, 17.65], [8.316, 1.979, 15.12], [1.355, 1.682, 23.127], [0.059, -0.064, 23.501], [3.872, 1.883, 17.665], [9.192, 3.433, 22.027], [9.191, 6.934, 22.028], [0.058, 6.937, 23.504], [0.104, 1.686, 21.544], [2.678, 5.883, 17.253], [9.03, 2.184, 17.608], [8.964, 3.621, 16.183], [5.736, 4.856, 19.514], [2.827, 8.682, 21.739], [0.423, 6.908, 15.463], [3.548, 1.808, 15.646], [7.75, -0.069, 23.55], [1.338, 3.921, 18.793], [8.201, 7.061, 17.789], [4.067, 3.542, 19.784], [2.5, 6.93, 23.552], [2.826, 1.684, 21.738], [7.258, 8.83, 18.467], [8.077, 8.683, 21.739], [5.092, 1.645, 19.318], [2.501, 3.432, 23.553], [9.359, -0.022, 19.832], [9.191, -0.066, 22.026], [4.467, -0.17, 19.872], [-0.046, 5.15, 19.38], [8.545, 8.698, 12.46], [3.94, -0.067, 22.026], [5.308, -0.063, 23.5], [0.106, 5.187, 21.545], [8.077, 1.684, 21.738], [5.308, 6.936, 23.503], [0.016, 8.668, 19.408], [0.105, 8.686, 21.543], [2.768, 3.584, 15.873], [6.216, -0.104, 15.458], [6.606, 5.182, 23.129], [5.356, 8.686, 21.544], [4.193, 6.896, 19.895], [1.21, 6.837, 19.533], [7.751, 3.432, 23.552], [8.428, 1.836, 19.409], [1.175, 9.069, 15.979], [4.473, 8.385, 17.704], [5.295, 8.164, 15.17], [9.35, 0.15, 11.825], [0.712, 0.247, 12.869], [7.226, 4.733, 16.068], [8.044, -0.171, 16.766], [6.625, 6.507, 18.972], [5.978, 8.208, 12.896], [5.068, 4.538, 17.56], [0.655, 7.187, 12.774], [3.151, 4.223, 11.325], [7.63, 7.653, 15.966], [6.404, 1.532, 14.191], [1.805, 0.882, 15.344], [6.717, 3.188, 19.618], [2.981, 8.099, 14.817], [2.256, 5.83, 14.748], [2.906, -0.082, 12.396], [9.1, 7.012, 14.137]]}, "run_times": ["melt and quench of 2 cells with the learned potential PET-MAD, 64 runs (164 atoms): 2,238 to 6,788 s each on 4 vCPUs (AMD EPYC, Intel Xeon).", "r²SCAN relaxation, 128 runs (164 atoms): 142 to 1,430 s each on 16 vCPUs (AMD EPYC, Intel Xeon).", "HSE06 single point, 4 runs (164 atoms): 454 to 847 s each on 16 vCPUs (AMD EPYC, Intel Xeon)."]}